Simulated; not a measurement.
{"fragment": "CH2CHC", "formula": "C3H3", "face": "CoSi(100)", "about": "Part of a network of reactions for the thermal atomic layer deposition of CoSi on itself. The slab was cut from the crystal at rev-vdW-DF2's lattice (a = 4.419 Å), and is 7.5 Å thick, with its lowest 50% of atoms held and Co and Si outermost. In rev-vdW-DF2 it had the lowest surface energy, by only 1 to 3%, of 29 endings of 6 low-index faces that aren't polar, each in its smallest cell, at chemical potentials midway between those of the film's equilibria with its two neighbouring solids. In rev-vdW-DF2's tests of this slab with Cl, CO and an adatom, a finer k-mesh than the energies' moved an energy of adsorption by up to 0.008 eV (0.5%), a wider cell (where the site was the same) by 0.005 eV (0.3%), and more held layers by 0.01 eV (0.7%), where the percentages are of those energies' mean size. The clean slab has no moment in rev-vdW-DF2, but r²SCAN+rVV10 has a magnetic state that is 20 meV an atom lower, which isn't used.", "method": "Plane-wave PAW DFT. rev-vdW-DF2 made the structures and vibrations, from starts that learned potentials proposed, and r²SCAN+rVV10, optB88-vdW and RPBE are single points on those structures. optB88-vdW is close kin to rev-vdW-DF2, so their agreement shows little, and RPBE has no dispersion, so it binds large fragments too weakly. A star marks what is adsorbed. Each fragment is alone in its cell on a clean face, where a film that grows is crowded and rough. Energies are electronic, with no zero-point energy unless they say so. The slab is Co48Si48, with its lowest 48 atoms held, in a cell of 1.17 nm² by 22.5 Å, with a dipole correction. Its k-mesh is 2×2 shifted for structures and 3×3 for energies, which are extrapolated from a Gaussian smearing of 0.2 eV. Each energy had a search for lower electronic states. rev-vdW-DF2's also tested for a magnet, and the other methods have spin only where it found one. Free molecules and solids were relaxed in rev-vdW-DF2 too, in cells and meshes of their own, and each method has one cutoff for them and the slab. Atoms count as bonded within 1.22 times the sum of their covalent radii plus 0.1 Å, and hollows of different stacking aren't told apart. Wavenumbers are with the slab held still, so by the reduced mass the stretch of a bond to one of its atoms is too low, by up to about half where that atom is much the lighter.", "search": "The learned potential PET-MAD relaxed 112 starts, which were made by docking it at random sites. It then tried 64 changes to the lowest. Another learned potential relaxed 144 more starts. DFT relaxed 5 of the proposed structures.", "known_errors": ["Against 9 binding energies of H, O and small molecules on Ru, Rh and Ir, derived from measurements, the mean absolute error was 0.33 eV (29% of the mean size) in rev-vdW-DF2, 0.49 (43%) in r²SCAN+rVV10, 0.33 (29%) in optB88-vdW and 0.29 (25%) in RPBE. In rev-vdW-DF2, all of them were too strong. RPBE's error is mostly that of NH₃ and two alkanes, which it binds too weakly or not at all. In rev-vdW-DF2, 7 differences between them of over 0.2 eV (0.61 on average) were 25% off, and 100% had the right sign. So rev-vdW-DF2 missed our pass mark (0.2 eV and 25%, with differences under 50% off and 85% right in sign). Trends between faces are barely tested. No measured case had a halogen, a precursor or a large ligand, or was on Mo or a compound.", "A random 75 early fragments were searched again, about three times as hard and from another seed. In rev-vdW-DF2 that found a state over 0.1 eV lower (3% of a mean formation energy) in 6 of them, by at most 0.8 eV. The larger ones among them had had about 50 to 65 starts on PET-MAD, where later ones have 112."], "first_starts_that_became_something_else_on_PET-MAD": {"cyclo[CCH2CH]*": 2, "CH2CCH*": 1}, "formation_energy_eV": {"reaction": "3 CH4(g) → CH2CHC* + 4.5 H2(g)", "rev-vdW-DF2": 3.2, "r²SCAN+rVV10": 3.5, "optB88-vdW": 3.22, "RPBE": 4.31, "range": "1.11 eV, 31% of their mean size (0.30 eV without RPBE)", "signs": "agree"}, "in_rev-vdW-DF2": {"bonded": "C to 2 Co and 2 Si; C to 1 Co (×2)", "bonds_to_the_slab_Å": {"C1–Si(s)": [1.84, 1.93], "C1–Co(s)": [2.17, 2.2], "C2–Co(s)": [2.25], "C4–Co(s)": [2.12]}, "own_bonds_Å": {"C1–C2": 1.47, "C2–H3": 1.1, "C2–C4": 1.4, "C4–H5": 1.09, "C4–H6": 1.09}, "bader_charge_e": -1.57, "bader_charges_e": {"C1": -1.5, "C2": -0.06, "H3": 0.04, "C4": -0.14, "H5": 0.04, "H6": 0.04}, "work_function_eV": {"clean": 4.79, "with_it": 4.54}, "d_band_centre_of_the_bonded_atoms_when_clean_eV": -1.15, "largest_move_of_a_slab_atom_Å": 0.32, "wavenumbers_cm-1": "160 239 269 324 414 453 648 725 859 912 982 1109 1221 1350 1450 2998 3031 3118", "poses_and_their_eV_above_it_on_the_structures_mesh": [["C to 2 Co and 2 Si; C to 1 Co (×2)", 0.0], ["C to 2 Co and 2 Si; C to 1 Co (×2)", 0.12], ["C to 2 Co and 2 Si; C to 1 Co (×2)", 0.19], ["C to 2 Co and 1 Si; C to 1 Co (×2)", 0.22], ["C to 1 Co and 2 Si; C to 1 Co; C to 1 Co and 1 Si", 0.5]], "structure_Å": "C1 0.00 0.00 0.60; C2 -0.61 -0.90 1.59; H3 -1.51 -0.51 2.08; C4 -0.13 -2.15 2.00; H5 0.93 -2.40 1.90; H6 -0.66 -2.65 2.81; Co(s) -1.62 -0.10 -0.89; Si(s) 0.53 -1.11 -0.89; Si(s) -0.12 1.78 0.15; Co(s) 2.03 0.44 -0.01; Co(s) -1.01 -2.54 0.11"}, "run_times": ["a search for a fragment's poses with the learned potential PET-MAD (102 atoms): 828 s on 16 vCPUs (AMD EPYC).", "relaxations with a learned potential, and not DFT (102 atoms): 24 s on one shared H100.", "rev-vdW-DF2 relaxation of a slab, 6 runs (96 to 102 atoms): 26 to 133 s each on 16 vCPUs (AMD EPYC).", "rev-vdW-DF2 single point on a slab, with a search for lower electronic states, 3 runs (96 to 102 atoms): 20 to 688 s each on 16 vCPUs (AMD EPYC).", "r²SCAN+rVV10 single point on a slab, with a search for lower electronic states, 2 runs (96 to 102 atoms): 140 to 223 s each on 16 vCPUs (AMD EPYC).", "optB88-vdW single point on a slab, with a search for lower electronic states, 2 runs (96 to 102 atoms): 38 to 114 s each on 16 vCPUs (AMD EPYC).", "RPBE single point on a slab, with a search for lower electronic states, 2 runs (96 to 102 atoms): 33 to 46 s each on 16 vCPUs (AMD EPYC).", "rev-vdW-DF2 force constants of an adsorbate by finite differences in the DFT code (102 atoms): 717 s on 16 vCPUs (AMD EPYC)."]}